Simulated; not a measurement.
{"material": "amorphous Si₀.₈Hf₀.₂O₂ on SiGe", "family": "amorphous insulators on silicon, germanium and other cubic channels", "design": {"channel": "SiGe", "host": "Si", "guest": "Hf", "share": 0.2, "nitrogen": 0}, "what": "one cell of amorphous Si₀.₈Hf₀.₂O₂", "formula": "Hf7O70Si28", "method": "Quenched from the melt with the learned potential PET-MAD, which also gave the vibrations, and relaxed with its cell in r²SCAN (our DFT code). The gap with vibrations is from one snapshot, so its difference from the gap at rest is noisy. A gap is at Γ. It passes over one filled level for every 20 anions, and up to as many empty ones that are spread over fewer than ten atoms. The optical permittivity is from r²SCAN in VASP.", "check_against_measurements": {"summary": "This method failed its check, against internal photoemission from one group on 12 channels and photoemission from seven groups on silicon. Between channels, a change in the insulator's conduction edge over the channel's valence edge was 0.68 eV off (root mean square), where 0.5 was allowed and predicting no change gives 0.70. A change of insulator was 0.69 eV off for electrons, against 0.64, and 0.87 for holes, against 0.92. Without silica, both were about twice as far off as predicting no change. Against internal photoemission, the conduction edges of insulators other than silica lay 0.5 eV too low on silicon, on average, and 0.5 eV too high on germanium. Barriers for holes were 0.7 eV too high on average, and Al₂O₃'s and HfO₂'s on silicon 0.9 to 2.3 eV too high. Nine of the alloy channels weren't compared, SiGe among them. The channel's gap, which the barrier for electrons subtracts, is unchecked, as are the density, the permittivity and the bonds.", "properties": {}}, "caveats": ["By our own rule, a cell is partly crystallised if its cations' strongest Bragg peak is over half a perfect crystal's. Glassy ones have 0.15 to 0.4 of it, and some lie between.", "The hybrid's gaps of these glasses can miss those of real films by about 2 eV either way. Silica's is 9.9 eV against a measured 8.9 (Afanas'ev and Stesmans, 2000)."], "quench_ps": 13.8, "partly_crystallised": false, "density_g_cm3": 3.363, "optical_permittivity_zz": 2.388, "gap_ev": {"r2scan": 6.024, "hse06": 6.934, "dielectric_dependent_pbe0": 9.42, "dielectric_dependent_pbe0_with_vibrations": 9.069}, "cations": {"Hf": {"anions_around": 5.429, "median_bond_angstrom": 2.01}, "Si": {"anions_around": 4.0, "median_bond_angstrom": 1.621}}, "largest_force_left_ev_angstrom": 0.024, "structure_from_learned_potential": {"lattice_angstrom": [[11.713, 0.0, 0.0], [0.0, 11.713, 0.0], [0.0, 0.0, 11.713]], "sites_fractional": [["O", 0.2054, 0.2353, 0.0732], ["Si", 0.1983, 0.9066, 0.8524], ["Si", 0.9829, 0.972, 0.0064], ["O", 0.6851, 0.7873, 0.6795], ["Hf", 0.4515, 0.3802, 0.2502], ["O", 0.0846, 0.5717, 0.8812], ["O", 0.5504, 0.3113, 0.1088], ["Hf", 0.6748, 0.968, 0.3366], ["O", 0.8939, 0.8702, 0.0395], ["O", 0.5598, 0.539, 0.7815], ["Si", 0.9021, 0.0921, 0.785], ["O", 0.4207, 0.3519, 0.7621], ["O", 0.8102, 0.6293, 0.2339], ["Si", 0.4318, 0.8322, 0.9805], ["O", 0.0988, 0.9315, 0.945], ["O", 0.2446, 0.6627, 0.1836], ["O", 0.1272, 0.4409, 0.0499], ["O", 0.2915, 0.5711, 0.9753], ["O", 0.8104, 0.1952, 0.7862], ["Si", 0.3426, 0.6161, 0.0973], ["O", 0.7719, 0.3275, 0.1258], ["O", 0.6032, 0.6696, 0.2662], ["Si", 0.1941, 0.5368, 0.5586], ["O", 0.1523, 0.3612, 0.2528], ["O", 0.4836, 0.937, 0.0487], ["O", 0.5024, 0.2328, 0.3947], ["O", 0.0273, 0.1333, 0.7396], ["Si", 0.2053, 0.3664, 0.3798], ["O", 0.5606, 0.0056, 0.4805], ["O", 0.8652, 0.2142, 0.2939], ["O", 0.693, 0.8124, 0.4373], ["Si", 0.6928, 0.6445, 0.1626], ["Si", 0.2856, 0.3548, 0.7357], ["Si", 0.4484, 0.9383, 0.4349], ["O", 0.0914, 0.592, 0.6299], ["O", 0.3711, 0.2059, 0.2258], ["O", 0.2785, 0.6385, 0.5113], ["O", 0.6168, 0.1266, 0.8931], ["Si", 0.4541, 0.133, 0.3138], ["O", 0.369, 0.8518, 0.505], ["Si", 0.3025, 0.1469, 0.1102], ["O", 0.7769, 0.8856, 0.2368], ["O", 0.9231, 0.7872, 0.6034], ["O", 0.7682, 0.256, 0.4875], ["O", 0.5221, 0.7942, 0.8838], ["O", 0.1091, 0.0444, 0.3408], ["Si", 0.8546, 0.1699, 0.4251], ["Hf", 0.0238, 0.7161, 0.7176], ["O", 0.2675, 0.4493, 0.6367], ["O", 0.2321, 0.2325, 0.7011], ["Si", 0.159, 0.1145, 0.6996], ["Si", 0.1854, 0.493, 0.9366], ["O", 0.9229, 0.439, 0.246], ["O", 0.8484, 0.9933, 0.7021], ["Si", 0.1106, 0.1267, 0.4525], ["Si", 0.1216, 0.7225, 0.1752], ["O", 0.187, 0.2395, 0.4323], ["Si", 0.887, 0.3127, 0.199], ["O", 0.1409, 0.4636, 0.4539], ["O", 0.6392, 0.3349, 0.8127], ["Si", 0.5463, 0.4088, 0.7422], ["Si", 0.3876, 0.7165, 0.5389], ["O", 0.9185, 0.0553, 0.918], ["O", 0.1578, 0.067, 0.568], ["O", 0.245, 0.0315, 0.1594], ["Si", 0.6717, 0.2014, 0.7934], ["Si", 0.7682, 0.8757, 0.0983], ["O", 0.2231, 0.0235, 0.7815], ["O", 0.0223, 0.0265, 0.1291], ["Hf", 0.5619, 0.085, 0.0433], ["O", 0.663, 0.5268, 0.0945], ["O", 0.6178, 0.1626, 0.6703], ["Si", 0.5844, 0.7422, 0.3792], ["Hf", 0.7887, 0.8794, 0.5929], ["O", 0.082, 0.724, 0.042], ["Hf", 0.6087, 0.2524, 0.532], ["Si", 0.9256, 0.5677, 0.1944], ["Si", 0.9968, 0.6472, 0.9635], ["O", 0.4218, 0.7237, 0.0669], ["O", 0.4049, 0.5111, 0.1597], ["O", 0.7956, 0.0402, 0.4343], ["O", 0.7045, 0.9908, 0.0632], ["Si", 0.6541, 0.3961, 0.1469], ["O", 0.1266, 0.8503, 0.2266], ["O", 0.9242, 0.5705, 0.0535], ["Si", 0.1248, 0.9883, 0.2149], ["O", 0.5139, 0.8586, 0.3342], ["O", 0.5729, 0.3955, 0.605], ["O", 0.3983, 0.1375, 0.0179], ["O", 0.032, 0.641, 0.2428], ["Hf", 0.5608, 0.7036, 0.7557], ["O", 0.3101, 0.8613, 0.9187], ["O", 0.3379, 0.3988, 0.3738], ["O", 0.6135, 0.418, 0.2806], ["O", 0.7041, 0.7524, 0.0757], ["O", 0.9795, 0.1639, 0.4798], ["O", 0.9916, 0.2734, 0.1187], ["O", 0.9292, 0.7081, 0.8606], ["Si", 0.1183, 0.327, 0.1251], ["O", 0.5634, 0.078, 0.2437], ["O", 0.2193, 0.3944, 0.8499], ["O", 0.1493, 0.8136, 0.7618], ["O", 0.4194, 0.714, 0.6709], ["O", 0.3737, 0.036, 0.3715], ["O", 0.5023, 0.6757, 0.4673]]}, "structure_after_r2scan": {"lattice_angstrom": [[11.715, -0.351, -0.255], [-0.351, 11.494, -0.023], [-0.255, -0.023, 11.586]], "sites_fractional": [["O", 0.1894, 0.2197, 0.0677], ["Si", 0.1901, 0.9067, 0.8567], ["Si", 0.983, 0.9781, 0.0039], ["O", 0.6792, 0.8158, 0.6807], ["Hf", 0.4522, 0.3858, 0.2551], ["O", 0.0733, 0.5625, 0.8789], ["O", 0.5389, 0.3032, 0.1048], ["Hf", 0.6859, 0.9715, 0.3099], ["O", 0.8748, 0.8862, 0.025], ["O", 0.6038, 0.5441, 0.7607], ["Si", 0.9149, 0.1124, 0.7826], ["O", 0.4301, 0.3817, 0.769], ["O", 0.8058, 0.6206, 0.2275], ["Si", 0.4272, 0.8325, 0.9798], ["O", 0.0931, 0.9265, 0.9492], ["O", 0.2399, 0.6552, 0.1901], ["O", 0.125, 0.4288, 0.0439], ["O", 0.2821, 0.5812, 0.9765], ["O", 0.823, 0.2115, 0.7905], ["Si", 0.3375, 0.62, 0.1033], ["O", 0.7591, 0.3209, 0.1157], ["O", 0.601, 0.6709, 0.258], ["Si", 0.1886, 0.541, 0.554], ["O", 0.1491, 0.3471, 0.25], ["O", 0.4931, 0.9458, 0.0333], ["O", 0.4994, 0.2443, 0.3963], ["O", 0.0398, 0.1627, 0.7416], ["Si", 0.2088, 0.3681, 0.3775], ["O", 0.575, 0.0284, 0.4741], ["O", 0.8438, 0.2003, 0.2879], ["O", 0.6911, 0.8165, 0.4351], ["Si", 0.6872, 0.642, 0.1566], ["Si", 0.2956, 0.3688, 0.7348], ["Si", 0.4629, 0.9454, 0.4324], ["O", 0.0857, 0.5889, 0.6231], ["O", 0.3628, 0.2106, 0.225], ["O", 0.2697, 0.6494, 0.5044], ["O", 0.6482, 0.1303, 0.9198], ["Si", 0.45, 0.1398, 0.3132], ["O", 0.3934, 0.8557, 0.5115], ["Si", 0.2947, 0.1439, 0.1066], ["O", 0.7981, 0.8683, 0.2475], ["O", 0.9119, 0.7825, 0.6074], ["O", 0.7711, 0.2411, 0.4943], ["O", 0.5062, 0.7775, 0.8865], ["O", 0.1133, 0.0417, 0.3452], ["Si", 0.8569, 0.1661, 0.4249], ["Hf", 0.0117, 0.7028, 0.7164], ["O", 0.2686, 0.46, 0.6335], ["O", 0.2545, 0.2363, 0.6997], ["Si", 0.1643, 0.1244, 0.7042], ["Si", 0.1794, 0.4909, 0.933], ["O", 0.913, 0.4272, 0.2519], ["O", 0.8635, 0.0112, 0.6935], ["Si", 0.1153, 0.13, 0.4541], ["Si", 0.1187, 0.7135, 0.1809], ["O", 0.2036, 0.2406, 0.4375], ["Si", 0.8739, 0.3018, 0.1939], ["O", 0.1381, 0.4602, 0.4465], ["O", 0.644, 0.334, 0.824], ["Si", 0.5637, 0.4093, 0.7391], ["Si", 0.3928, 0.714, 0.5326], ["O", 0.9352, 0.0726, 0.9164], ["O", 0.1504, 0.0679, 0.5742], ["O", 0.2456, 0.0231, 0.1615], ["Si", 0.6852, 0.2028, 0.8079], ["Si", 0.7695, 0.8779, 0.1095], ["O", 0.2161, 0.0292, 0.7908], ["O", 0.0233, 0.0216, 0.1343], ["Hf", 0.5562, 0.1044, 0.0538], ["O", 0.6526, 0.5245, 0.0799], ["O", 0.6235, 0.1457, 0.6903], ["Si", 0.5819, 0.7437, 0.3716], ["Hf", 0.7932, 0.8894, 0.5859], ["O", 0.072, 0.7168, 0.0466], ["Hf", 0.6125, 0.2186, 0.5384], ["Si", 0.9178, 0.5564, 0.196], ["Si", 0.9875, 0.6324, 0.963], ["O", 0.4153, 0.7371, 0.0828], ["O", 0.4031, 0.5125, 0.1569], ["O", 0.8065, 0.0289, 0.4333], ["O", 0.6977, 0.9964, 0.1249], ["Si", 0.6474, 0.3936, 0.1377], ["O", 0.126, 0.8426, 0.2358], ["O", 0.9178, 0.5506, 0.0536], ["Si", 0.1264, 0.9818, 0.2206], ["O", 0.5194, 0.8667, 0.3274], ["O", 0.5799, 0.3671, 0.6067], ["O", 0.3898, 0.1366, 0.0163], ["O", 0.0286, 0.6303, 0.2492], ["Hf", 0.5723, 0.7083, 0.7575], ["O", 0.3028, 0.8617, 0.922], ["O", 0.3397, 0.4149, 0.371], ["O", 0.6195, 0.4228, 0.2723], ["O", 0.698, 0.7551, 0.0726], ["O", 0.9885, 0.1784, 0.4669], ["O", 0.9765, 0.2647, 0.1157], ["O", 0.9179, 0.6932, 0.8597], ["Si", 0.1088, 0.3138, 0.1201], ["O", 0.5554, 0.0913, 0.2427], ["O", 0.2212, 0.3992, 0.8441], ["O", 0.1364, 0.8115, 0.7632], ["O", 0.4327, 0.6943, 0.6632], ["O", 0.3766, 0.0343, 0.3725], ["O", 0.4926, 0.6713, 0.4491]]}, "run_times": ["r²SCAN and HSE06 on the channel's crystal in our DFT code (8 atoms): 40 s on 16 vCPUs (AMD EPYC).", "melt, quench and vibrations of the glass with PET-MAD, 6 runs (105 atoms): 878 to 936 s each on 4 vCPUs (Intel Xeon).", "r²SCAN relaxation of the glass in our DFT code, 6 runs (105 atoms): 92 to 231 s each on 16 vCPUs (AMD EPYC, Intel Xeon).", "levels of the glass in our DFT code, once with HSE06 and twice with dielectric-dependent PBE0, 6 runs (105 atoms): 227 to 608 s each on 16 vCPUs (AMD EPYC, Intel Xeon).", "melt and quench of the insulator on the channel with PET-MAD, 10 runs (239 atoms): 597 to 1,427 s each on 16 vCPUs (AMD EPYC, Intel Xeon).", "r²SCAN relaxation of the stack in our DFT code, 10 runs (239 atoms): 244 to 1,088 s each on 16 vCPUs (AMD EPYC, Intel Xeon)."]}